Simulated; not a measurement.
{"formula": "SiC", "crystal": "3C-SiC", "space_group": "F-43m", "property": "how much a point defect lowers the lattice thermal conductivity", "of": {"defect": "Mn on C's site", "site": "4c (0.25, 0.25, 0.25)", "charge": 1, "unpaired_electrons": 2, "guest's_distance_from_that_site_in_r²SCAN_Å": 1.05, "masses_amu": {"Mn": 54.9, "C": 12.0}, "1e20_per_cm3_as_percent_of_the_atoms": 0.1}, "series": ["Defects on C's site in 3C-SiC, at a charge of +1, as scatterers of heat", "Mn on C's site in 3C-SiC, at each charge, as a scatterer of heat", "Mn on C's site in different crystals, at a charge of +1, as a scatterer of heat"], "method": {"programs": "VASP 6.6.1 for the forces, phono3py 4.13 for three-phonon scattering and the Boltzmann equation, FourPhonon 1.3 for four-phonon scattering, and our own scripts for the sum over the three lowest branches, isotope scattering (by Tamura's formula), relaxations, force constants and T-matrix", "steps": ["The defect's spin and starting structure were taken from a separate search of ours in VASP, among several structures. By that search's energies in r²SCAN, set against HSE06's band edges, this is its stable charge for Fermi levels from 1.42 to 2.06 eV above the valence-band top, in a gap of 2.23 eV.", "It was relaxed in r²SCAN in supercells of 64 and 216 sites, and from r²SCAN's structure in HSE06 and in PBEsol in 64, each at that method's own lattice constants, in a uniform background charge, with its spin held. Since one k-point can distort a defect in the small supercell, r²SCAN relaxed it there with 4 symmetric ones, and the force that one alone then leaves was taken out of the other two methods' relaxations. Its distances and stretching constants are given for the large supercell in r²SCAN, and for the small one in the other two. ", "In each of those, force constants were calculated for the guest and its first neighbours, and for any far-moved or spin-bearing atoms and their neighbours, by moves of ±0.02 Å, with symmetry used for equivalent atoms. In r²SCAN's small supercell that was done for the nearest 20 atoms, out to about the second neighbours, and every method takes the outer ones' part from there. HSE06 and PBEsol take the change from the small supercell to the large one from r²SCAN. Further out, to about 8 Å, the change in the force constants comes from the defect's strain and the pure crystal's third-order constants.", "Each phonon's rate of scattering is the T-matrix's, which holds to all orders for one defect in an endless crystal (after Mingo and others, 2010). It's averaged over the defect's orientations, multiplied by the concentration, and added to the phonon's other rates. A rate that is given for a frequency is a weighted mean over the phonons within about 12% of it, each scaled to it as the fourth power (or within about 20% and as the square, for the pure crystal's). So near a sharp resonance it can be far from the rate at that very frequency. Mass and bonds interfere, so their separate parts don't add up to the whole. A resonance here is a frequency at which one scattering channel's phase shift rises through an odd multiple of π/2, where that channel scatters as strongly as it can. It may be sharp or very broad, and is counted only if the shift goes on by at least 0.1π before it falls back. The shifts are found with the crystal's spectrum smoothed over about 0.2% of its highest frequency, so a resonance that needs a sharper feature of that spectrum, such as a flat band's edge, isn't counted. In 200 tests on coarser grids of frequencies and wavevectors, 96% gave the same result within 3%. In the others the lowest resonance moved by up to 60%, or was found on only one grid.", "The pure crystal was relaxed in each method, at 0 K and with no thermal expansion. HSE06's was relaxed in r²SCAN with the hybrid's change in the forces and stress added, as found in a supercell of 64 atoms.", "Its harmonic force constants come from moving each atom by ±0.02 Å, in r²SCAN in a supercell of 216 atoms. HSE06's and PBEsol's are those, plus the method's own difference from r²SCAN in 64 atoms. Each supercell has one k-point, away from Γ, and a cutoff of 420 eV. The dipoles' long-range part has VASP's Born charges in PBEsol, and the electronic permittivity in r²SCAN from our DFT code. It's multiplied by 1.02 in HSE06 and 0.92 in PBEsol, as fitted to their distant force constants.", "Its third- and fourth-order constants were fitted to the forces in small, randomly shaken supercells, in r²SCAN and in PBEsol. HSE06 has no fit of its own. It takes r²SCAN's, with the third order multiplied by 1.02, the ratio of the two methods' cubic forces in one shaken supercell.", "The conductivity is the lattice's alone, with three-phonon, four-phonon and natural isotope scattering, and is a mean over directions unless one is named. Relaxation times were summed over a mesh of 29,791 wavevectors, except in the three lowest branches, which our own script summed over 6,000 distinct ones that crowd towards Γ. There the three- and four-phonon rates are interpolated, with the three-phonon ones near Γ calculated on meshes two and four times as fine. For longer waves than were calculated, both are taken to fall as the square of the frequency. What the full solution of the Boltzmann equation adds to the relaxation times' result was taken from a mesh of 9,261 wavevectors, and the tunnelling between branches was added."], "known_error": "This method missed our pass mark against measurements at 300 K. For 11 impurities that give few free carriers, r²SCAN's added thermal resistivity is typically off by a factor of 1.6, either way, where the mark was 1.5. The worst three are off by 2.5 to 3, and the conductivity itself typically by 22%. Of 21 pairs of their samples that differ clearly, 15 are in the right order. A twelfth impurity gave no result. It's much worse for dopants that give free carriers. For five in Si, 3C-SiC and GaN, the measured added resistivity is typically four times r²SCAN's, and can be far more, probably because the carriers' own scattering is left out. So these values aren't those of a crystal with that many free carriers. The change in the force constants is cut off beyond the nearest atoms, in every method alike. Against r²SCAN's own forces for a frozen sound wave, on ten dopants, that put the bonds' part of the scattering off by about 10% in the middle of the acoustic band, and by a typical factor of 1.5 (2.7 at worst) at the lowest frequencies tested, either way. Against published calculations of 12 defects, r²SCAN's added resistivity is within 40% for nine. For three shallow dopants it's about two to four times smaller than theirs, which we haven't explained."}, "results": {"r²SCAN": {"mean_conductivity_at_300_K_without_free_carriers_W_per_m_K": {"pure": 477, "1e17 per cm³": 474, "1e18 per cm³": 451, "1e19 per cm³": 343, "1e20 per cm³": 174, "1e21 per cm³": 61.6}, "defects_per_cm3_that_lower_it_by": {"a tenth": 2.1e+18, "half": 4e+19}, "with_1e20_defects_per_cm3": {"fall_at_300_K_percent": 64, "added_thermal_resistivity_at_300_K_m_K_per_kW": 3.7, "conductivity_at_300_K_with_part_of_the_scattering_W_per_m_K": {"the change of mass alone": 254, "the change of the bonds alone": 220}, "other_conductivities_W_per_m_K": {"at 200 K": {"pure": 921, "with_defects": 255}, "at 400 K": {"pure": 317, "with_defects": 137}, "at 600 K": {"pure": 190, "with_defects": 99.1}, "with boundaries that limit free paths to 20 nm, at 300 K": {"pure": 37.9, "with_defects": 26.3}, "with boundaries that limit free paths to 100 nm, at 300 K": {"pure": 115, "with_defects": 50.8}, "with boundaries that limit free paths to 1000 nm, at 300 K": {"pure": 282, "with_defects": 81.4}}, "below_which_half_of_the_heat_is_carried_by_relaxation_times_at_300_K": {"frequency_THz": {"pure": 5.7}, "free_path_nm": {"pure": 470}}, "mean_scattering_rates_of_phonons_at_300_K_per_ns": {"2 THz": {"by_the_defects": 0.48, "by_their_mass_alone": 0.17, "by_their_bonds_alone": 0.26, "in_the_pure_crystal": 1.9}, "3 THz": {"by_the_defects": 3.7, "by_their_mass_alone": 1.0, "by_their_bonds_alone": 1.5, "in_the_pure_crystal": 9.2}, "4 THz": {"by_the_defects": 34, "by_their_mass_alone": 4.4, "by_their_bonds_alone": 6.0, "in_the_pure_crystal": 8.1}, "6 THz": {"by_the_defects": 260, "by_their_mass_alone": 56, "by_their_bonds_alone": 69, "in_the_pure_crystal": 25}, "8 THz": {"by_the_defects": 190, "by_their_mass_alone": 120, "by_their_bonds_alone": 220, "in_the_pure_crystal": 28}, "12 THz": {"by_the_defects": 140, "by_their_mass_alone": 45, "by_their_bonds_alone": 140, "in_the_pure_crystal": 100}}}, "lowest_resonance": {"frequency_THz": 4.8}, "the_guest's_neighbours": [{"to": "3 Si", "distance_Å": 2.14, "stretching_constant_eV_per_Å2": 14.5}, {"to": "3 C", "distance_Å": 2.3, "stretching_constant_eV_per_Å2": 2.3}, {"to": "1 Si", "distance_Å": 2.73, "stretching_constant_eV_per_Å2": -0.8}], "C's_neighbours_in_the_pure_crystal": [{"to": "4 Si", "distance_Å": 1.89, "stretching_constant_eV_per_Å2": 10.0}], "principal_stiffnesses_against_moving_that_atom_alone_eV_per_Å2": {"Mn": [8.5, 24.7, 24.7], "C in the pure crystal": [25.4, 25.4, 25.4]}}, "HSE06": {"mean_conductivity_at_300_K_without_free_carriers_W_per_m_K": {"pure": 517, "1e17 per cm³": 513, "1e18 per cm³": 483, "1e19 per cm³": 354, "1e20 per cm³": 171, "1e21 per cm³": 57.9}, "defects_per_cm3_that_lower_it_by": {"a tenth": 1.7e+18, "half": 3.2e+19}, "with_1e20_defects_per_cm3": {"fall_at_300_K_percent": 67, "added_thermal_resistivity_at_300_K_m_K_per_kW": 3.9, "conductivity_at_300_K_with_part_of_the_scattering_W_per_m_K": {"the change of mass alone": 268, "the change of the bonds alone": 210}, "other_conductivities_W_per_m_K": {"at 200 K": {"pure": 986, "with_defects": 245}, "at 400 K": {"pure": 344, "with_defects": 136}, "at 600 K": {"pure": 207, "with_defects": 100}, "with boundaries that limit free paths to 20 nm, at 300 K": {"pure": 39.1, "with_defects": 26.7}, "with boundaries that limit free paths to 100 nm, at 300 K": {"pure": 121, "with_defects": 51.1}, "with boundaries that limit free paths to 1000 nm, at 300 K": {"pure": 305, "with_defects": 80.4}}, "below_which_half_of_the_heat_is_carried_by_relaxation_times_at_300_K": {"frequency_THz": {"pure": 5.8}, "free_path_nm": {"pure": 510}}, "mean_scattering_rates_of_phonons_at_300_K_per_ns": {"2 THz": {"by_the_defects": 0.59, "by_their_mass_alone": 0.17, "by_their_bonds_alone": 0.34, "in_the_pure_crystal": 1.9}, "3 THz": {"by_the_defects": 4.8, "by_their_mass_alone": 1.0, "by_their_bonds_alone": 2.1, "in_the_pure_crystal": 8.5}, "4 THz": {"by_the_defects": 73, "by_their_mass_alone": 4.4, "by_their_bonds_alone": 8.9, "in_the_pure_crystal": 7.4}, "6 THz": {"by_the_defects": 220, "by_their_mass_alone": 56, "by_their_bonds_alone": 130, "in_the_pure_crystal": 22}, "8 THz": {"by_the_defects": 210, "by_their_mass_alone": 120, "by_their_bonds_alone": 220, "in_the_pure_crystal": 28}, "12 THz": {"by_the_defects": 140, "by_their_mass_alone": 44, "by_their_bonds_alone": 140, "in_the_pure_crystal": 91}}}, "lowest_resonance": {"frequency_THz": 4.5}, "the_guest's_neighbours": [{"to": "3 Si", "distance_Å": 2.14, "stretching_constant_eV_per_Å2": 14.2}, {"to": "3 C", "distance_Å": 2.27, "stretching_constant_eV_per_Å2": 2.8}, {"to": "1 Si", "distance_Å": 2.76, "stretching_constant_eV_per_Å2": -1.0}], "C's_neighbours_in_the_pure_crystal": [{"to": "4 Si", "distance_Å": 1.88, "stretching_constant_eV_per_Å2": 10.5}], "principal_stiffnesses_against_moving_that_atom_alone_eV_per_Å2": {"Mn": [7.7, 23.6, 23.6], "C in the pure crystal": [26.1, 26.1, 26.1]}}, "PBEsol": {"mean_conductivity_at_300_K_without_free_carriers_W_per_m_K": {"pure": 463, "1e17 per cm³": 460, "1e18 per cm³": 437, "1e19 per cm³": 323, "1e20 per cm³": 148, "1e21 per cm³": 48.8}, "defects_per_cm3_that_lower_it_by": {"a tenth": 2e+18, "half": 3.1e+19}, "with_1e20_defects_per_cm3": {"fall_at_300_K_percent": 68, "added_thermal_resistivity_at_300_K_m_K_per_kW": 4.6, "conductivity_at_300_K_with_part_of_the_scattering_W_per_m_K": {"the change of mass alone": 243, "the change of the bonds alone": 183}, "other_conductivities_W_per_m_K": {"at 200 K": {"pure": 892, "with_defects": 208}, "at 400 K": {"pure": 306, "with_defects": 119}, "at 600 K": {"pure": 182, "with_defects": 87.9}, "with boundaries that limit free paths to 20 nm, at 300 K": {"pure": 37.5, "with_defects": 25.8}, "with boundaries that limit free paths to 100 nm, at 300 K": {"pure": 113, "with_defects": 48.8}, "with boundaries that limit free paths to 1000 nm, at 300 K": {"pure": 279, "with_defects": 74.1}}, "below_which_half_of_the_heat_is_carried_by_relaxation_times_at_300_K": {"frequency_THz": {"pure": 5.5}, "free_path_nm": {"pure": 510}}, "mean_scattering_rates_of_phonons_at_300_K_per_ns": {"2 THz": {"by_the_defects": 0.87, "by_their_mass_alone": 0.2, "by_their_bonds_alone": 0.46, "in_the_pure_crystal": 2.6}, "3 THz": {"by_the_defects": 18, "by_their_mass_alone": 1.2, "by_their_bonds_alone": 3.1, "in_the_pure_crystal": 8.7}, "4 THz": {"by_the_defects": 93, "by_their_mass_alone": 5.5, "by_their_bonds_alone": 16, "in_the_pure_crystal": 7.2}, "6 THz": {"by_the_defects": 230, "by_their_mass_alone": 77, "by_their_bonds_alone": 180, "in_the_pure_crystal": 25}, "8 THz": {"by_the_defects": 190, "by_their_mass_alone": 93, "by_their_bonds_alone": 170, "in_the_pure_crystal": 32}, "12 THz": {"by_the_defects": 150, "by_their_mass_alone": 47, "by_their_bonds_alone": 140, "in_the_pure_crystal": 100}}}, "lowest_resonance": {"frequency_THz": 3.6}, "the_guest's_neighbours": [{"to": "3 Si", "distance_Å": 2.15, "stretching_constant_eV_per_Å2": 13.2}, {"to": "3 C", "distance_Å": 2.21, "stretching_constant_eV_per_Å2": 3.6}, {"to": "1 Si", "distance_Å": 2.87, "stretching_constant_eV_per_Å2": -1.9}], "C's_neighbours_in_the_pure_crystal": [{"to": "4 Si", "distance_Å": 1.89, "stretching_constant_eV_per_Å2": 10.1}], "principal_stiffnesses_against_moving_that_atom_alone_eV_per_Å2": {"Mn": [6.7, 24.1, 24.1], "C in the pure crystal": [24.3, 24.3, 24.3]}}}, "agreement": "At 300 K, 1e20 of these defects per cm³ lower the mean conductivity by 64% in r²SCAN, 67% in HSE06 and 68% in PBEsol. So the methods roughly agree on the added resistivity, whose largest value is 1.26 times the smallest. Beside that of the C that it replaces, the guest's mean stiffness is 24% lower in r²SCAN, 30% lower in HSE06 and 25% lower in PBEsol. In r²SCAN the changes of mass and of the bonds scatter about equally; in HSE06 and PBEsol the change of the bonds alone scatters more than that of mass. The lowest resonance is at 4.8 THz in r²SCAN, 4.5 THz in HSE06 and 3.6 THz in PBEsol.", "structure": {"host": {"cell_in_Å": {"r²SCAN": {"a": 4.354}, "HSE06": {"a": 4.344}, "PBEsol": {"a": 4.358}}, "sites_in_r²SCAN": [["Si", "4a", 0.0, 0.0, 0.0], ["C", "4c", 0.25, 0.25, 0.25]], "starting_structure": "a measured one from the Crystallography Open Database"}, "the_guest's_place_in_r²SCAN_as_fractions_of_the_cell": [0.389, 0.111, 0.111], "nearby_atoms_in_r²SCAN_in_Å_from_the_guest_with_x_along_a_and_y_in_the_plane_of_a_and_b": [["Mn", 0.0, 0.0, 0.0], ["Si", -1.97, -0.59, -0.59], ["Si", 0.59, 1.97, -0.59], ["Si", 0.59, -0.59, 1.97], ["C", 1.56, -1.56, 0.62], ["C", -0.62, -1.56, -1.56], ["C", 1.56, 0.62, -1.56], ["Si", -1.57, 1.57, 1.57], ["Si", 0.47, -2.69, -0.47], ["Si", 2.69, -0.47, -0.47], ["Si", 0.47, -0.47, -2.69], ["C", 1.63, 2.86, 0.62], ["C", -2.86, -1.63, 0.62], ["C", -2.86, 0.62, -1.63], ["C", -0.62, 2.86, -1.63], ["C", 1.63, 0.62, 2.86], ["C", -0.62, -1.63, 2.86]]}, "notes": {"on all the methods": ["These values are for this defect alone, spread at random, with no clusters or precipitates. The higher concentrations may be far more than the crystal can dissolve.", "A charged defect comes with free carriers or with other defects that balance its charge, and their own scattering is left out, as is any heat that carriers conduct. For a shallow dopant, the free carriers can scatter more than the dopant does.", "The charge's pull on the ions is included only within the supercell. In 16 tests in r²SCAN, carrying it on to 11 Å by Coulomb's law typically raised the added resistivity by about 10% (from −4 to +21%), so it's probably a little low here, unless other charges screen that pull. The rates at the lowest frequencies typically rose by half, and at most nearly threefold, while some others fell. In 56 more tests it moved the lowest resonance by over 10% in about a tenth, and at most by a factor of two.", "Scattering by the defect's spin, or by its hopping between equivalent distortions, is left out.", "In r²SCAN the guest has moved 1.1 Å off the site of the C that it replaces, so it isn't a plain substitution, and is more like an interstitial beside a vacancy.", "Spin–orbit coupling is left out.", "In r²SCAN, the added resistivity at 1e20 per cm³ changes by 6% without the finest mesh of wavevectors, by relaxation times, and by 2.4% if the second neighbours' own force constants come from the strain alone.", "In the small supercell, one k-point leaves a force of up to 0.13 eV/Å in r²SCAN on the structure that was relaxed with several. So the defect feels its periodic images strongly there, and the other methods' differences from r²SCAN are less sure.", "The pure crystal's own force constants and scattering rates were calculated once beforehand, in 93 core-hours, which the runs below leave out.", "VASP prints its BRMIX warning once in a charged cell's first, rough run, since that starts from neutral atoms' density. That one is harmless."]}, "run_times": ["r²SCAN relaxation in VASP, 2 runs (64 to 216 atoms): 964 to 2,318 s each on 32 vCPUs (AMD EPYC).", "r²SCAN relaxation in VASP (64 atoms): 303 s on 16 vCPUs (Intel Xeon).", "r²SCAN force constants in VASP, 2 runs (64 atoms): 167 to 1,434 s each on 16 vCPUs (AMD EPYC).", "the change in the force constants, and the supercell's stability, 4 runs: 1 to 2 s each on 4 vCPUs (AMD EPYC, Intel Xeon).", "r²SCAN force constants in VASP, 3 runs (216 atoms): 1,818 to 3,419 s each on 32 vCPUs (AMD EPYC, Intel Xeon).", "the change in the force constants, matched between the supercells, 3 runs: 1 to 2 s each on 4 vCPUs (Intel Xeon).", "the T-matrix, and the Boltzmann equation in phono3py, 3 runs: 317 to 354 s each on 16 vCPUs (Intel Xeon).", "the scattering's phase shifts, for any resonances, 3 runs: 67 to 80 s each on 16 vCPUs (AMD EPYC, Intel Xeon).", "HSE06 relaxation in VASP (64 atoms): 975 s on 16 vCPUs (AMD EPYC).", "HSE06 single point, with the orbitals' phases, in VASP (64 atoms): 254 s on 16 vCPUs (Intel Xeon).", "HSE06 force constants in VASP, 2 runs (64 atoms): 1,436 to 3,895 s each on 16 vCPUs (AMD EPYC).", "PBEsol relaxation in VASP (64 atoms): 160 s on 16 vCPUs (AMD EPYC).", "PBEsol force constants in VASP (64 atoms): 847 s on 16 vCPUs (AMD EPYC)."]}